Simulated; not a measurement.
{"formula": "Ca5FeSi6O18", "space_group": "P-1", "property": "phonon spectrum", "method": {"name": "harmonic phonons by finite displacements in r²SCAN+U", "program": "The DFT code for the forces and phonopy 4.13 for the interpolation, with our own scripts for the force constants and sums", "known_error": "In our tests of r²SCAN on magnetic insulators, mostly with a U, the highest optical frequency at Γ, without any longitudinal shift, was typically 1% from the measured one and at worst 35% (17 crystals), and the entropy, which lacks the spins' part, up to 22% too low (4)."}, "notes": ["The force constants are from frozen waves at 8 distinct wavevectors, on a superlattice that is at least 14 Å across.", "The LO–TO splitting is from Born charges and ε∞ found by perturbation theory with PBEsol+U, on the crystal as relaxed in PBEsol+U, with a U of 3.5 eV on Fe, so the longitudinal modes and the highest frequency are less sure than the rest.", "The optical frequencies at Γ are without the shift of the longitudinal modes.", "The sums over the modes are given whether or not the crystal survives to each temperature, and leave out anharmonicity, thermal expansion and the spins' part.", "An instability between the calculated wavevectors could be missed, as could a weak one to a uniform strain.", "The Debye temperature is that of a Debye spectrum with the same mean frequency, and can lie far from the usual one, which rests on the sound waves.", "The dispersion's lines are in the reciprocal axes of the conventional cell, and run from Γ up to the wave that doubles the primitive cell. A point with * is interpolated, which is least sure for the lowest branches, and can make a real mode imaginary. At ζ = 0 the longitudinal modes have their shift for that direction.", "Wavevectors q are in the reciprocal axes of the conventional cell.", "The remaining notes are on the crystal's structure and ground state.", "In our tests on oxides, the gap in r²SCAN with a U missed measured ones by 0.5 eV on average, and was about as often too wide as too narrow.", "r²SCAN+U can choose the wrong magnetic order, or give one to a crystal that really has none."], "caution": "The crystal's structure or ground state is in some doubt; see the notes after the results.", "values": {"has_imaginary_modes": false, "highest_frequency_cm-1": 1129, "optical_frequencies_at_gamma_cm-1": [96, 109, 118, 120, 124, 131, 143, 147, 152, 156, 161, 169, 170, 176, 179, 187, 190, 191, 204, 214, 223, 233, 235, 239, 246, 247, 254, 259, 261, 267, 271, 279, 297, 299, 301, 316, 322, 326, 327, 332, 344, 348, 371, 383, 391, 400, 404, 408, 411, 438, 441, 451, 458, 459, 465, 465, 480, 495, 502, 508, 510, 551, 574, 638, 644, 686, 690, 696, 715, 883, 887, 894, 908, 940, 942, 945, 964, 1002, 1003, 1008, 1014, 1022, 1022, 1042, 1063, 1087, 1088], "highest_longitudinal_frequency_at_gamma_cm-1": 1125, "frequencies_at_zone_boundary_cm-1": {"q = (0, 1/2, 0)": [46, 82, 90, 91, 104, 116, 120, 131, 134, 141, 142, 154, 154, 159, 165, 169, 173, 178, 181, 192, 197, 201, 214, 226, 228, 237, 238, 242, 246, 256, 259, 259, 278, 283, 284, 291, 306, 309, 318, 324, 326, 331, 335, 341, 351, 377, 383, 391, 392, 408, 409, 415, 438, 446, 454, 459, 461, 467, 475, 481, 497, 502, 508, 511, 562, 575, 636, 648, 689, 689, 696, 714, 887, 891, 893, 910, 942, 944, 957, 958, 999, 1006, 1014, 1014, 1017, 1021, 1068, 1087, 1088, 1129], "q = (1/2, 0, 0)": [65, 94, 98, 104, 111, 112, 127, 129, 133, 134, 141, 143, 155, 162, 162, 171, 175, 183, 196, 200, 205, 206, 214, 214, 226, 232, 235, 240, 242, 259, 262, 272, 273, 275, 284, 288, 293, 299, 306, 317, 319, 340, 345, 349, 352, 360, 375, 384, 395, 402, 416, 416, 429, 431, 453, 454, 464, 469, 492, 501, 509, 525, 540, 546, 554, 567, 640, 644, 648, 650, 734, 734, 876, 881, 907, 915, 928, 934, 982, 990, 1003, 1009, 1019, 1020, 1025, 1027, 1045, 1047, 1101, 1109], "q = (1/2, 1/2, 1/2)": [66, 84, 98, 102, 111, 116, 118, 121, 128, 134, 143, 148, 154, 155, 167, 175, 178, 190, 194, 200, 207, 208, 217, 219, 225, 230, 241, 247, 252, 258, 259, 265, 275, 278, 280, 284, 290, 294, 301, 312, 329, 336, 347, 351, 356, 364, 371, 379, 402, 403, 416, 419, 426, 439, 442, 453, 454, 465, 497, 501, 504, 518, 534, 553, 556, 567, 634, 642, 649, 655, 729, 736, 878, 888, 905, 909, 924, 935, 984, 992, 998, 1000, 1006, 1007, 1032, 1034, 1053, 1072, 1095, 1108], "q = (1/2, 0, 1/2)": [68, 89, 94, 103, 105, 106, 117, 127, 137, 146, 149, 156, 158, 160, 170, 175, 178, 187, 187, 196, 196, 202, 213, 216, 228, 232, 232, 237, 249, 254, 257, 261, 272, 276, 284, 290, 301, 303, 309, 314, 320, 335, 344, 346, 357, 361, 374, 386, 397, 404, 412, 415, 428, 436, 450, 454, 464, 472, 484, 489, 522, 527, 531, 551, 553, 572, 641, 641, 651, 652, 733, 735, 876, 886, 903, 910, 934, 938, 980, 985, 1002, 1011, 1012, 1013, 1027, 1032, 1045, 1055, 1091, 1114], "q = (0, 0, 1/2)": [69, 70, 78, 90, 99, 112, 118, 127, 135, 138, 147, 152, 159, 160, 165, 170, 173, 176, 186, 196, 205, 210, 217, 224, 231, 238, 239, 249, 254, 255, 262, 268, 271, 279, 290, 293, 298, 306, 308, 314, 329, 336, 337, 338, 346, 352, 374, 396, 397, 409, 418, 431, 436, 439, 450, 459, 462, 471, 473, 483, 497, 499, 508, 512, 556, 566, 639, 659, 689, 693, 697, 719, 886, 892, 894, 907, 942, 943, 958, 966, 1001, 1004, 1017, 1023, 1024, 1044, 1047, 1085, 1090, 1092], "q = (1/2, 1/2, 0)": [76, 86, 93, 99, 107, 109, 114, 122, 132, 136, 145, 154, 155, 160, 163, 175, 178, 185, 197, 199, 202, 211, 216, 219, 226, 234, 235, 242, 247, 250, 261, 264, 267, 278, 286, 289, 291, 299, 303, 319, 326, 330, 349, 350, 354, 361, 381, 384, 401, 408, 413, 422, 425, 436, 446, 448, 450, 467, 488, 496, 513, 520, 544, 545, 553, 571, 636, 640, 649, 654, 730, 737, 876, 894, 904, 914, 924, 933, 982, 987, 994, 1000, 1005, 1009, 1023, 1035, 1059, 1072, 1102, 1103], "q = (0, 1/2, 1/2)": [85, 94, 96, 110, 111, 123, 126, 127, 135, 141, 141, 145, 146, 156, 163, 164, 169, 175, 186, 191, 194, 217, 219, 226, 234, 235, 247, 251, 254, 259, 262, 263, 274, 274, 283, 286, 292, 300, 305, 309, 331, 339, 341, 343, 355, 359, 376, 395, 398, 410, 420, 421, 433, 437, 455, 457, 462, 471, 477, 484, 492, 497, 512, 517, 558, 560, 648, 649, 692, 693, 697, 719, 885, 896, 900, 906, 942, 942, 946, 968, 994, 998, 1008, 1015, 1020, 1023, 1078, 1087, 1090, 1113]}, "dispersion_cm-1": {"(ζ, 0, 0)": {"ζ = 0": [0, 0, 0, 96, 109, 119, 120, 124, 131, 146, 147, 154, 156, 161, 169, 170, 177, 179, 187, 190, 193, 208, 214, 227, 235, 237, 239, 246, 247, 254, 259, 261, 268, 279, 290, 297, 299, 303, 318, 322, 327, 328, 334, 344, 348, 371, 384, 391, 400, 406, 411, 414, 440, 441, 454, 459, 464, 465, 480, 495, 501, 502, 509, 541, 551, 574, 638, 648, 688, 690, 697, 715, 883, 888, 894, 918, 940, 942, 964, 975, 1003, 1008, 1012, 1022, 1022, 1033, 1042, 1063, 1087, 1114], "ζ = 1/4*": [58, 58, 96, 102, 105, 118, 123, 126, 132, 138, 140, 151, 152, 154, 161, 165, 174, 185, 186, 196, 199, 206, 210, 225, 230, 233, 238, 241, 249, 255, 259, 267, 275, 277, 287, 293, 299, 305, 314, 315, 326, 331, 338, 344, 350, 365, 379, 393, 396, 409, 413, 419, 421, 430, 445, 463, 475, 479, 483, 490, 496, 518, 523, 549, 551, 567, 637, 645, 665, 670, 718, 729, 879, 884, 899, 922, 926, 945, 965, 990, 1005, 1007, 1010, 1021, 1025, 1034, 1038, 1059, 1093, 1113], "ζ = 1/2": [65, 94, 98, 104, 111, 112, 127, 129, 133, 134, 141, 143, 155, 162, 162, 171, 175, 183, 196, 200, 205, 206, 214, 214, 226, 232, 235, 240, 242, 259, 262, 272, 273, 275, 284, 288, 293, 299, 306, 317, 319, 340, 345, 349, 352, 360, 375, 384, 395, 402, 416, 416, 429, 431, 453, 454, 464, 469, 492, 501, 509, 525, 540, 546, 554, 567, 640, 644, 648, 650, 734, 734, 876, 881, 907, 915, 928, 934, 982, 990, 1003, 1009, 1019, 1020, 1025, 1027, 1045, 1047, 1101, 1109]}, "(0, ζ, 0)": {"ζ = 0": [0, 0, 0, 96, 109, 119, 120, 124, 133, 144, 147, 153, 156, 161, 169, 170, 176, 179, 187, 190, 192, 205, 214, 224, 234, 239, 246, 247, 254, 254, 259, 263, 267, 279, 290, 297, 301, 314, 317, 322, 327, 331, 332, 344, 348, 371, 385, 391, 400, 405, 411, 412, 439, 441, 454, 459, 465, 465, 473, 480, 498, 502, 509, 510, 563, 574, 638, 645, 686, 690, 696, 715, 883, 893, 894, 908, 942, 945, 951, 964, 1003, 1006, 1008, 1018, 1022, 1040, 1042, 1087, 1087, 1125], "ζ = 1/4*": [32, 49, 78, 98, 101, 115, 123, 127, 128, 139, 141, 151, 156, 159, 161, 171, 178, 180, 186, 189, 204, 213, 215, 222, 224, 235, 241, 244, 251, 254, 259, 264, 275, 280, 286, 294, 303, 314, 317, 323, 326, 331, 332, 344, 348, 374, 385, 391, 396, 406, 411, 413, 439, 443, 455, 460, 461, 466, 473, 481, 498, 502, 508, 511, 562, 575, 636, 647, 688, 689, 696, 715, 885, 892, 894, 909, 942, 944, 953, 962, 1002, 1006, 1011, 1015, 1022, 1024, 1060, 1087, 1088, 1127], "ζ = 1/2": [46, 82, 90, 91, 104, 116, 120, 131, 134, 141, 142, 154, 154, 159, 165, 169, 173, 178, 181, 192, 197, 201, 214, 226, 228, 237, 238, 242, 246, 256, 259, 259, 278, 283, 284, 291, 306, 309, 318, 324, 326, 331, 335, 341, 351, 377, 383, 391, 392, 408, 409, 415, 438, 446, 454, 459, 461, 467, 475, 481, 497, 502, 508, 511, 562, 575, 636, 648, 689, 689, 696, 714, 887, 891, 893, 910, 942, 944, 957, 958, 999, 1006, 1014, 1014, 1017, 1021, 1068, 1087, 1088, 1129]}, "(0, 0, ζ)": {"ζ = 0": [0, 0, 0, 96, 109, 119, 120, 124, 132, 147, 148, 153, 156, 163, 169, 170, 176, 179, 187, 191, 202, 206, 214, 224, 233, 235, 239, 246, 247, 254, 259, 261, 267, 279, 280, 297, 299, 312, 322, 322, 327, 327, 344, 348, 357, 371, 384, 391, 400, 406, 411, 411, 439, 441, 454, 459, 465, 465, 468, 480, 500, 502, 509, 511, 552, 574, 638, 654, 688, 690, 698, 715, 883, 894, 899, 908, 942, 945, 961, 964, 1003, 1008, 1013, 1019, 1022, 1042, 1054, 1083, 1087, 1090], "ζ = 1/4*": [38, 44, 81, 92, 105, 110, 120, 127, 142, 144, 146, 149, 159, 159, 163, 167, 175, 178, 186, 200, 201, 207, 209, 220, 232, 234, 239, 243, 255, 256, 260, 264, 274, 277, 285, 296, 300, 309, 318, 326, 327, 333, 337, 339, 346, 363, 379, 395, 399, 405, 414, 422, 437, 441, 451, 460, 462, 470, 473, 481, 499, 501, 507, 512, 553, 570, 638, 657, 688, 691, 697, 717, 884, 890, 900, 907, 942, 944, 959, 966, 1003, 1005, 1015, 1020, 1025, 1042, 1052, 1084, 1088, 1091], "ζ = 1/2": [69, 70, 78, 90, 99, 112, 118, 127, 135, 138, 147, 152, 159, 160, 165, 170, 173, 176, 186, 196, 205, 210, 217, 224, 231, 238, 239, 249, 254, 255, 262, 268, 271, 279, 290, 293, 298, 306, 308, 314, 329, 336, 337, 338, 346, 352, 374, 396, 397, 409, 418, 431, 436, 439, 450, 459, 462, 471, 473, 483, 497, 499, 508, 512, 556, 566, 639, 659, 689, 693, 697, 719, 886, 892, 894, 907, 942, 943, 958, 966, 1001, 1004, 1017, 1023, 1024, 1044, 1047, 1085, 1090, 1092]}}, "density_of_states": {"bin_width_cm-1": 100, "percent_of_modes": [4, 19, 19, 13, 13, 6, 5, 2, 3, 7, 9, 1]}, "mean_frequency_cm-1": 457, "mean_frequency_by_element_cm-1": {"Ca": 225, "Fe": 190, "Si": 593, "O": 491}, "debye_temperature_of_the_mean_frequency_K": 877, "widest_gap_cm-1": 138, "branch_groups": [{"branches": 66, "range_cm-1": [0, 576], "kinetic_energy_percent": {"O": 59, "Ca": 23, "Si": 14}}, {"branches": 6, "range_cm-1": [632, 737], "kinetic_energy_percent": {"Si": 53, "O": 47}}, {"branches": 18, "range_cm-1": [875, 1129], "kinetic_energy_percent": {"O": 69, "Si": 31}}], "zero_point_energy_meV_per_atom": 85.0, "vibrational_free_energy_meV_per_atom": {"50 K": 85, "100 K": 84, "200 K": 76, "298 K": 63, "600 K": -12, "1000 K": -164}, "vibrational_entropy_J_per_K_mol_atoms": {"50 K": 0.8, "100 K": 3.7, "200 K": 10.5, "298 K": 16.6, "600 K": 30.3, "1000 K": 42.1}, "isochoric_heat_capacity_J_per_K_mol_atoms": {"50 K": 2.1, "100 K": 6.7, "200 K": 13.2, "298 K": 17.0, "600 K": 22.0, "1000 K": 23.7}, "isochoric_specific_heat_at_298_K_J_per_g_K": 0.714, "mean_on_site_force_constant_N_per_m": {"Ca": 141, "Fe": 139, "Si": 751, "O": 316}, "rms_displacement_along_one_axis_at_298_K_Å": {"Ca": 0.082, "Fe": 0.078, "Si": 0.068, "O": 0.095}, "rms_displacement_along_one_axis_at_0_K_Å": {"Ca": 0.047, "Fe": 0.043, "Si": 0.041, "O": 0.059}, "rms_displacement_by_axis_at_298_K_Å": {"Ca": {"a": 0.077, "b": 0.085, "c": 0.082}, "Fe": {"a": 0.073, "b": 0.08, "c": 0.081}, "Si": {"a": 0.065, "b": 0.07, "c": 0.07}, "O": {"a": 0.091, "b": 0.092, "c": 0.099}}}, "structure": {"cell": {"a": 7.253, "b": 7.854, "c": 7.865, "alpha": 88.86, "beta": 62.75, "gamma": 76.49}, "sites": [["Ca", "1a", 0, 0, 0], ["Ca", "2i", 0.2051, 0.7012, 0.2544], ["Ca", "2i", 0.3087, 0.3003, 0.7491], ["Fe", "1d", 0.5, 0, 0], ["Si", "2i", 0.0335, 0.3104, 0.2268], ["Si", "2i", 0.2494, 0.1026, 0.4546], ["Si", "2i", 0.4109, 0.6936, 0.7633], ["O", "2i", 0.0221, 0.5146, 0.2114], ["O", "2i", 0.0619, 0.2365, 0.4134], ["O", "2i", 0.1319, 0.0997, 0.6846], ["O", "2i", 0.1934, 0.7268, 0.7391], ["O", "2i", 0.2143, 0.1808, 0.0368], ["O", "2i", 0.3423, 0.8112, 0.9589], ["O", "2i", 0.3622, 0.9275, 0.307], ["O", "2i", 0.4245, 0.2207, 0.4201], ["O", "2i", 0.4938, 0.5126, 0.2473]], "relaxed_in": "r²SCAN+U (U = 2.5 eV on Fe)", "starting_structure": "a calculated one from the Open Quantum Materials Database"}, "ground_state": {"method": "r²SCAN+U", "program": "dft", "energy_above_hull_meV_per_atom": 1, "magnetic_order": "ferromagnetic", "kind_of_order_is_decided_in_this_method": false}, "notes_on_the_results": {"notes": ["The zone's boundary is listed only where a wave doubles the cell. The softest mode there has 38% of its kinetic energy on O, 35% on Ca and 18% on Si.", "The forces are those of its calculated ferromagnetic order at 0 K.", "The remaining notes are on the crystal's structure and ground state.", "The magnetic order is undecided, since the lowest states are too close to rank with confidence. The spins lie 7.3 Å or more apart and hardly couple, so they would be paramagnetic at all but the lowest temperatures."]}, "run_times": {"this_property": ["r²SCAN+U single point, 425 runs (spin-polarised): from 32 s (30 atoms, 4×4×4 k-mesh) to 3.5 min (60 atoms, 32 k-points) on 16 vCPUs (AMD EPYC), summing to 13 h.", "PBEsol+U single point, 3 runs (30 atoms, spin-polarised): from 10 s (36 k-points) to 36 s (120 k-points) on 16 vCPUs (AMD EPYC), summing to 62 s.", "PBEsol+U search for the lowest filling of the orbitals (30 atoms, 8 k-points, spin-polarised, light settings): 27 s on 4 vCPUs (AMD EPYC).", "PBEsol+U relaxation (30 atoms, 36 k-points, spin-polarised, 6 steps): 29 s on 16 vCPUs (AMD EPYC).", "PBEsol+U single point with band energies, 2 runs (30 atoms, 120 k-points, spin-polarised): 39 s (bands at 30 k-points) and 1.9 min (bands at 132 k-points) on 16 vCPUs (AMD EPYC).", "PBEsol+U DFPT permittivity and Born charges with their ground state (30 atoms, 36 k-points, spin-polarised): 4.5 min on 16 vCPUs (AMD EPYC).", "phonopy, phonon spectrum and thermal properties from given force constants (30 atoms): 15 s on 4 vCPUs (AMD EPYC).", "phonopy, phonon density of states from given force constants (30 atoms): 7 s on 4 vCPUs (AMD EPYC).", "phonopy, phonon dispersion from given force constants (30 atoms): 2 s on 4 vCPUs (AMD EPYC).", "Together these used 209 vCPU-hours."]}}